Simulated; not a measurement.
{"formula": "GaAlAs2", "space_group": "I-42d", "property": "lattice thermal conductivity", "of": {"temperature_K": 600}, "method": {"name": "the phonons' Boltzmann equation with three-phonon, four-phonon and isotope scattering, and wave-like tunnelling between branches, on forces from r²SCAN", "program": "The DFT code, phono3py 4.13 and FourPhonon 1.3, with our own scripts for the force constants", "known_error": "In our test of r²SCAN near 300 K on 44 crystals that are bonded in three dimensions, it lay typically 13% above single crystals' measured values and 50% above polycrystals', and one in ten was off by a factor of 2."}, "notes": ["Ga and Al are ordered here on sites with like surroundings, over which a real sample may mix them at random. The conductivity is the ordered model's. Scattering by disorder is left out, so the disordered alloy's may be several times lower, above all where it mixes unlike masses.", "The conductivity is a mean over directions, for the perfect lattice as it is at 0 K, whether or not that survives to this temperature.", "The force constants were fitted to the forces in 140 randomly displaced supercells, with Born charges found by perturbation theory with r²SCAN.", "The strongest bonds set the cubic forces' share, which says little of a loosely held atom.", "The carriers' medians are weighted by the heat that each mode carries, and that of the free path needn't be the product of the other two. These medians follow whichever modes still carry the heat, so more scattering can raise them.", "Branches are counted from the lowest at each wavevector.", "The phonons' mesh has 1,210 wavevectors, and a listed mode's share of the heat is that of all its equivalent wavevectors together. The modes nearest Γ also stand for the longer waves that the mesh misses, so their shares, and those of the lowest frequencies, depend on the mesh. The four-phonon rates are sampled at random, so the lifetime and share of a mode that is scattered mostly that way can be far off.", "Tunnelling between branches is in the conductivity, and is left out of the shares of the heat and of the medians. Tunnelling isn't calculated again for any figure in grains, with one isotope or without four-phonon scattering.", "The grains' walls are taken to scatter every phonon.", "Wavevectors q are in the reciprocal axes of the conventional cell.", "The remaining notes are on the crystal's structure and ground state.", "The gap in r²SCAN is typically 20 to 30% too narrow, by our tests."], "values": {"conductivity_W_per_m_K": 18, "conductivity_by_axis_W_per_m_K": {"a": 18, "b": 18, "c": 17}, "isotopically_pure_conductivity_W_per_m_K": 18, "conductivity_in_100_nm_grains_W_per_m_K": 7.2, "lattice_thermal_diffusivity_mm2_per_s": 10, "isochoric_heat_capacity_MJ_per_m3_K": 1.77, "heat_carriers": {"median_free_path_nm": 180, "median_speed_km_per_s": 2.8, "median_lifetime_ps": 65, "percent_of_heat_capacity_that_carries_half_the_heat": 0.69}, "frequency_below_which_heat_is_carried_cm-1": {"50%": 44, "90%": 115}, "percent_of_heat_by_frequency_cm-1": {"0 to 20": 5, "20 to 40": 35, "40 to 60": 22, "60 to 80": 17, "80 to 100": 6, "100 to 120": 5, "120 to 140": 3, "140 to 160": 2, "over 160": 5}, "percent_of_heat_by_branch": {"1": 32, "2": 27, "3": 23, "4": 2, "5": 2, "6": 2, "7 to 24": 12}, "modes_that_carry_the_most_heat": [{"branch": 3, "at": "q = (1/11, 0, 0)", "equivalent_wavevectors": 4, "frequency_cm-1": 27, "speed_km_per_s": 5.0, "lifetime_ps": 310, "percent_of_heat": 6.0}, {"branch": 2, "at": "q = (1/11, 0, 1/5)", "equivalent_wavevectors": 8, "frequency_cm-1": 29, "speed_km_per_s": 3.5, "lifetime_ps": 210, "percent_of_heat": 3.6}, {"branch": 3, "at": "q = (1/11, 0, 1/5)", "equivalent_wavevectors": 8, "frequency_cm-1": 44, "speed_km_per_s": 5.3, "lifetime_ps": 81, "percent_of_heat": 3.1}, {"branch": 1, "at": "q = (1/11, 0, 1/5)", "equivalent_wavevectors": 8, "frequency_cm-1": 21, "speed_km_per_s": 2.6, "lifetime_ps": 320, "percent_of_heat": 2.9}, {"branch": 1, "at": "q = (1/11, 1/11, 1/5)", "equivalent_wavevectors": 8, "frequency_cm-1": 27, "speed_km_per_s": 2.7, "lifetime_ps": 300, "percent_of_heat": 2.7}, {"branch": 2, "at": "q = (1/11, 1/11, 1/5)", "equivalent_wavevectors": 8, "frequency_cm-1": 27, "speed_km_per_s": 2.7, "lifetime_ps": 300, "percent_of_heat": 2.6}, {"branch": 3, "at": "q = (0, 0, 1/5)", "equivalent_wavevectors": 2, "frequency_cm-1": 30, "speed_km_per_s": 5.0, "lifetime_ps": 220, "percent_of_heat": 2.5}, {"branch": 1, "at": "q = (1/11, 0, 0)", "equivalent_wavevectors": 4, "frequency_cm-1": 18, "speed_km_per_s": 3.4, "lifetime_ps": 260, "percent_of_heat": 2.2}], "heat_capacity_weighted_anharmonic_linewidth_percent_of_frequency": 0.94, "cubic_forces_at_classical_thermal_displacements_percent_of_harmonic": 23, "four_phonon_percent_of_heat_carrying_phonons_scattering": 16, "tunnelling_percent_of_conductivity": 1}, "structure": {"cell": {"a": 5.672, "c": 11.349}, "sites": [["Ga", "4a", 0, 0, 0], ["Al", "4b", 0, 0, 0.5], ["As", "8d", 0.2501, 0.25, 0.125]], "relaxed_in": "r²SCAN", "starting_structure": "a calculated one from the Alexandria database"}, "ground_state": {"method": "r²SCAN", "program": "dft", "energy_above_hull_meV_per_atom": 4, "magnetic_order": "none"}, "notes_on_the_results": {"notes": ["The conductivity would be 21% higher without four-phonon scattering, and unchanged in the relaxation-time approximation.", "Our own correction for the longest sound waves, which phono3py's mesh samples poorly, gives 14% of the conductivity.", "A separate calculation of its harmonic spectrum, by frozen waves, found no imaginary mode at its own wavevectors."]}, "run_times": {"this_property": ["Drawing of randomly displaced supercells: 1 s on 4 vCPUs (AMD EPYC).", "r²SCAN single point, 80 runs: from 8 s (40 atoms, 9 k-points) to 19 s (40 atoms, 16 k-points) on 16 vCPUs, summing to 16 min.", "r²SCAN single point, 64 runs: from 10 s (24 atoms, 9 k-points) to 33 s (40 atoms, 6 k-points) on 4 vCPUs (AMD EPYC), summing to 21 min.", "r²SCAN DFPT permittivity and Born charges with their ground state (8 atoms, 75 k-points, 7×7×7 k-mesh for the density and further k-points of its own for the field's response): 2.0 min on 4 vCPUs (AMD EPYC).", "phono3py and FourPhonon, phonon Boltzmann transport with three-phonon scattering and randomly sampled four-phonon processes, after a fit of force constants to given forces (8 atoms, 1,210 three-phonon q-points): 3.0 min on 16 vCPUs (AMD EPYC).", "Together these used 6.6 vCPU-hours."]}}